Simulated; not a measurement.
{"formula": "Ti2Co6B", "space_group": "Fm-3m", "property": "magnetic moments under pressure", "method": {"name": "r²SCAN, from cells of slightly less and more volume with the shape and atoms relaxed, at 0 K", "program": "dft", "known_error": "In our tests of r²SCAN on three strongly magnetic metals, the net moment's fall with pressure was within 12% of the measured one in two of them, but three times too small in YFe₂, and in 29 crystals whose d ln m/d ln V was 1 or more, another meta-GGA found no magnetic order in half, and typically differed by a factor of two in the rest."}, "notes": ["The remaining notes are on the crystal's structure and ground state.", "r²SCAN puts the magnetic metals Cr, Fe and Co too low in energy beside many of their compounds, so one that has been made can seem unstable, most of all where that element is among its competing phases.", "r²SCAN can give a metal moments that are too large, or that the real one lacks, and can choose the wrong order."], "values": {"log_moment_slope_with_log_volume": 1.68, "hydrostatic_bulk_modulus_GPa": 229}, "structure": {"cell": {"a": 7.291}, "sites": [["Ti", "8c", 0.25, 0.25, 0.25], ["Co", "24e", 0.2618, 0, 0], ["B", "4a", 0, 0, 0]], "relaxed_in": "r²SCAN", "starting_structure": "a calculated one from the Open Quantum Materials Database"}, "ground_state": {"method": "r²SCAN", "program": "dft", "energy_above_hull_meV_per_atom": 50, "magnetic_order": "ferrimagnetic"}, "notes_on_the_results": {"notes": ["With 2% less and more volume (steps of 0.02 in ln V), and the shape and atoms relaxed, in the same magnetic order, the pressure changes by +4.79 and −4.36 GPa, which is a bulk modulus of 229 GPa.", "The integral of the spin density's size, which is 0.74 μB per atom, changes by −3.24% when squeezed and by +3.46% when stretched, so d ln m/d ln V is 1.68. The net moment changes by −0.012 and +0.014 μB per formula unit."]}, "run_times": {"this_property": ["r²SCAN relaxation in a fixed cell, 3 runs (9 atoms, 1,024 k-points, spin-polarised): from 8 s (2 steps) to 12 s (3 steps) on 16 vCPUs, summing to 30 s."]}}